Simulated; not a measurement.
{"formula": "(CH6N3)(BF4)", "space_group": "R3m", "property": "orbital make-up of the electronic states", "method": {"name": "r²SCAN+rVV10, with Löwdin's projections of the states", "program": "our DFT code", "known_error": "In our tests on 61 crystals, our DFT code and VASP agreed within 0.05 eV on a centre and 1 point on a share nine times in ten, but another choice of orbitals often changes a share by 10 to 60% of itself, and typically moves a centre by 0.1 eV, or by 0.3 for an early metal's d and 0.7 for a metal's p."}, "notes": ["Our DFT code projects the states on free atoms' orbitals, made orthogonal by Löwdin's method, and our own script averages over energy, so counts and shares are approximate.", "A shell's centre is the mean energy of the middle 80% of its filled states, over all its element's atoms, and its marks are the means around their 10% and 90% points. Its count includes its share of the bonds, so a formally empty shell has one too.", "Energies are from the valence-band top, and states are counted down to −12 eV. A shell may have gaps between its marks, so its centre is a mean and needn't be a level. Weight in a distant band can pull a mark far out, and the centre too.", "The shares of the highest filled and the lowest empty state are means over any states that are degenerate with them. Those within 0.3 eV can differ, since a flatter band nearby can outweigh that state.", "The rest of the states lies in shells that aren't named, such as most elements' outer s, or in no orbital, as between the atoms.", "The remaining notes are on the crystal's structure and ground state.", "In a crystal of molecules, the gap in r²SCAN+rVV10 was typically 35 to 45% narrower than by G₀W₀ in our tests."], "caution": "Some of these results are doubtful; see the notes after them.", "values": {"filled_shells": {"C 2p": {"electrons_per_atom": 1.8, "centre_eV": -5.93, "lower_mark_eV": -8.5, "upper_mark_eV": -4.2}, "H 1s": {"electrons_per_atom": 0.5, "centre_eV": -7.22, "lower_mark_eV": -10.0, "upper_mark_eV": -5.5}, "B 2p": {"electrons_per_atom": 0.8, "centre_eV": -6.35, "lower_mark_eV": -6.8, "upper_mark_eV": -5.2}, "N 2p": {"electrons_per_atom": 4.2, "centre_eV": -4.69, "lower_mark_eV": -9.2, "upper_mark_eV": -0.2}, "F 2p": {"electrons_per_atom": 5.6, "centre_eV": -4.13, "lower_mark_eV": -7.0, "upper_mark_eV": -2.5}}, "shares_within_0.3_eV_of_the_valence_band_top_percent": {"N 2p": 97, "F 2p": 2, "the rest": 1}, "shares_within_0.3_eV_of_the_conduction_band_bottom_percent": {"C 2p": 41, "N 2p": 35, "H 1s": 6, "B 2p": 1, "the rest": 16}, "shares_of_the_highest_filled_state_percent": {"N 2p": 98, "F 2p": 2, "the rest": 1}, "shares_of_the_lowest_empty_state_percent": {"C 2p": 44, "N 2p": 38, "the rest": 17}}, "structure": {"cell": {"a": 7.356, "c": 8.255}, "sites": [["C", "3a", 0, 0, 0], ["H", "18c", 0.0275, 0.2903, 1.0033], ["B", "3a", 0, 0, 0.5863], ["N", "9b", 0.1044, 0.8956, 0.9992], ["F", "3a", 0, 0, 0.4185], ["F", "9b", 0.2297, 0.7703, 0.3123]], "relaxed_in": "r²SCAN+rVV10", "starting_structure": "a measured one from the Crystallography Open Database"}, "ground_state": {"method": "r²SCAN+rVV10", "program": "our DFT code", "energy_above_hull_meV_per_atom": 8, "magnetic_order": "none"}, "notes_on_the_results": {"notes": ["What a shell has below the lowest energy that is counted, as in the 2s bands of N, O and F, is left out, so its count can be short. That limit may run through a band here, so the marks and centres of H 1s may depend on it.", "The remaining notes are on the crystal's structure and ground state.", "Its volume ends 12% smaller and its cell's c ends 9% shorter than in the measured structure from which it began. The calculation leaves out thermal and zero-point expansion."]}, "run_times": {"this_property": ["Our DFT code, r²SCAN+rVV10 single point with density of states (15 atoms, 5×5×5 k-mesh, 11×11×11 k-mesh for the density of states): 12 s on 16 vCPUs (AMD EPYC)."]}}